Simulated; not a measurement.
{"formula": "Sc4Pd2Cu3", "space_group": "C2/m", "property": "optical response and colour of a metal", "method": {"name": "r²SCAN", "program": "dft", "known_error": "In our tests on 21 metals, its reflectance near 633 nm missed the measured one by 4 percentage points in the median, but by 19 to 28 in copper, TiN and AuAl₂, and in an earlier test by 38 in VN."}, "notes": ["The spectrum is that of independent particles, without local fields or spin–orbit coupling. The free electrons' damping isn't calculated, but taken as 0.1 eV. The transitions between bands are smeared by 0.1 eV, and their lifetimes, which would smooth peaks and dips, are left out.", "A reflectance is a flat surface's at normal incidence, and the colour is that of its mirror reflection in daylight. They and ε are means over polarisations. The film is free-standing and has that mean ε, and the sunlight is AM1.5G. The sphere is far smaller than the wavelength, and a value for a range is a mean over photon energy. The dip is the lowest clear local minimum from 390 to 750 nm, and its place is only rough.", "r²SCAN puts the filled d bands of Cu too high, so any transitions from them begin too low, in a true metal by some tenths of an eV.", "The lowest plasmon is taken as the first energy at which ε₁ rises through zero with an ε₂ under 2, or under 5 if that zero is sharp. The strongest peak of energy loss can lie far higher. Over 8 eV ε₁ often grazes zero, so the plasmon can be many eV wide, and another zero could have counted. Its energy hasn't been tested against measurement."], "values": {"unscreened_plasma_energy_of_free_electrons_eV": 3.81, "least_unscreened_plasma_energy_over_polarisations_eV": 3.6, "polarisation_of_plasmon_and_onset": "in the direction in which the crystal conducts best", "lowest_plasmon_eV": 12.17, "interband_onset_eV": null, "reflectance_percent": {"450 nm": 38, "550 nm": 40, "633 nm": 53, "650 nm": 55}, "permittivity_at_633_nm": {"ε1": -4.2, "ε2": 11}, "dip_in_reflectance": {"wavelength_nm": 480, "reflectance_percent": 37}, "interband_ε2": {"0.5 eV": 84, "0.75 eV": 45, "1 eV": 23, "1.25 eV": 18, "1.5 eV": 16, "2 eV": 10, "3 eV": 9.9, "5 eV": 9.4}, "plasmonic_quality_−ε1/ε2_at_633_nm": 0.39, "colour_CIELAB": {"L*": 71, "a*": 9, "b*": 6, "C*": 11}, "sunlight_absorbed_by_an_opaque_piece_percent": 43, "daylight_through_a_10_nm_film_percent": 43, "width_of_hyperbolic_range_eV": 0.0, "absorption_of_a_small_sphere_in_water_um2_per_um3": {"400 to 700 nm": 22, "700 to 1350 nm": 7.2}, "mean_interband_ε2_from_800_to_2500_nm": 32}, "structure": {"cell": {"a": 8.505, "b": 4.344, "c": 8.306, "beta": 99.61}, "sites": [["Sc", "4i", 0.0542, 0, 0.3366], ["Sc", "4i", 0.348, 0, 0.1087], ["Pd", "4i", 0.2773, 0, 0.7561], ["Cu", "2a", 0, 0, 0], ["Cu", "4i", 0.3576, 0, 0.4535]], "relaxed_in": "r²SCAN", "starting_structure": "a calculated one from the Alexandria database"}, "ground_state": {"method": "r²SCAN", "program": "dft", "energy_above_hull_meV_per_atom": 86, "magnetic_order": "none"}, "notes_on_the_results": {"notes": ["The free electrons' plasma energy is 3.81 eV (4.1 at 10° from c, 3.7 along b and 3.6 at 20° from a). The plasmon is given for light polarised in the direction in which the crystal conducts best. That polarisation's ε₁ first rises through zero at 2.22 eV, but with an ε₂ of 7.1 that is too damped to count as a plasmon. The lowest zero that is sharp, or has little loss, is the plasmon at 12.17 eV.", "Up to 8 eV, the mean ε₂ of the transitions between bands has a local peak of 11 at 3.6 eV. For light polarised in the direction in which the crystal conducts best, the ε₂ of the transitions between bands is already over 1 at 0.3 eV, the lowest energy that is looked at, so no onset is given. A clear window, in which it stays under 1 just above the plasmon, is looked for only where the plasmon lies under 5 eV.", "At 633 nm, depending on the polarisation, the reflectance runs from 52 to 56%, a contrast of 4 points.", "The absorption of a small sphere of it in water has no strong, clear peak between 0.5 and 5 eV, but rises to 52 μm² per μm³ by 5 eV. The sphere's plasmon needs ε₁ near −3.5 and a small ε₂.", "From 4.36 eV to 4.88 eV, ε₁ is negative for one polarisation and positive for another, and that is the widest of several such stretches. But to count as hyperbolic it has to be larger in size than ε₂ in both, and no such range is 0.05 eV wide. Within that stretch it comes nearest at 4.58 eV, where ε is −1.6 + 9.5i along b and 1.7 + 10i at 20° from a."]}, "run_times": {"this_property": ["r²SCAN single point with independent-particle optics (9 atoms, 384 k-points, 192-point k-mesh for the optics, 146 bands, k·p interpolation between the k-points): 5.0 min on 4 vCPUs (Intel Xeon)."]}}